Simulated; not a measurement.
{"formula": "BaYSn", "space_group": "P4/nmm", "property": "Bader charges", "method": {"name": "r²SCAN, with Bader's analysis of the density", "program": "our DFT code", "known_error": "In our tests on over 100 crystals, our DFT code's and VASP's mean charges of an element differed by 0.01 e in the median, and by about 0.3 e at most, in perchlorates, where our DFT code's match a calculation with all the electrons."}, "notes": ["A Bader charge is not an oxidation state: in a salt it's usually smaller, and in an alloy it also counts how the atoms share the space.", "Our own script averages the atoms' charges, and gives any maximum of the density on a bond between two like atoms of a non-metal or metalloid to those atoms.", "Electrons between the atoms, as in an electride, count as an atom's unless the density has a maximum there.", "The values leave out spin–orbit coupling.", "The remaining notes are on the crystal's structure and ground state.", "r²SCAN can give a metal moments that are too large, or that the real one lacks, and can choose the wrong order."], "values": {"mean_charges_e": {"Ba": 1.15, "Y": 1.27, "Sn": -2.42}, "mean_basin_volumes_Å3": {"Ba": 34.3, "Y": 22.0, "Sn": 57.0}}, "structure": {"origin_choice": 2, "cell": {"a": 5.035, "c": 8.936}, "sites": [["Ba", "2c", 0.25, 0.25, 0.3525], ["Y", "2a", 0.75, 0.25, 0], ["Sn", "2c", 0.25, 0.25, 0.7755]], "relaxed_in": "r²SCAN", "starting_structure": "a calculated one from the Alexandria database"}, "ground_state": {"method": "r²SCAN", "program": "our DFT code", "energy_above_hull_meV_per_atom": 25, "magnetic_order": "antiferromagnetic"}, "run_times": {"this_property": ["Our DFT code, r²SCAN single point with Bader charges (12 atoms, 196 k-points, spin-polarised): 36 s on 16 vCPUs (AMD EPYC)."]}}